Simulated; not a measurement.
{"fragment": "CHCH2CH2C", "formula": "C4H5", "face": "Ir(111)", "about": "Part of a network of reactions for the thermal atomic layer deposition of Ir on itself. The slab was cut from the crystal at rev-vdW-DF2's lattice (a = 3.859 Å), and is 11.1 Å thick, with its lowest 67% of atoms held. In rev-vdW-DF2's tests of this slab with Cl, CO and an adatom, a finer k-mesh than the energies' moved an energy of adsorption by up to 0.02 eV (1.0%), a wider cell (where the site was the same) by 0.05 eV (2.3%), and more held layers by 0.06 eV (2.9%), where the percentages are of those energies' mean size.", "method": "Plane-wave PAW DFT. rev-vdW-DF2 made the structures and vibrations, from starts that learned potentials proposed, and r²SCAN+rVV10, optB88-vdW and RPBE are single points on those structures. optB88-vdW is close kin to rev-vdW-DF2, so their agreement shows little, and RPBE has no dispersion, so it binds large fragments too weakly. A star marks what is adsorbed. Each fragment is alone in its cell on a clean face, where a film that grows is crowded and rough. Energies are electronic, with no zero-point energy unless they say so. The slab is Ir96, with its lowest 64 atoms held, in a cell of 1.03 nm² by 27.5 Å, with a dipole correction. Its k-mesh is 2×2 shifted for structures and 3×3 shifted for energies, which are extrapolated from a Gaussian smearing of 0.2 eV. Each energy had a search for lower electronic states. rev-vdW-DF2's also tested for a magnet, and the other methods have spin only where it found one. Free molecules and solids were relaxed in rev-vdW-DF2 too, in cells and meshes of their own, and each method has one cutoff for them and the slab. Atoms count as bonded within 1.22 times the sum of their covalent radii plus 0.1 Å, and hollows of different stacking aren't told apart. Wavenumbers are with the slab held still, so by the reduced mass the stretch of a bond to one of its atoms is too low, by up to about half where that atom is much the lighter.", "search": "The learned potential PET-MAD relaxed 112 starts, which were made by docking it at random sites. It then tried 64 changes to the lowest. Another learned potential relaxed 144 more starts. DFT relaxed 5 of the proposed structures.", "known_errors": ["Against 9 binding energies of H, O and small molecules on Ru, Rh and Ir, derived from measurements, the mean absolute error was 0.33 eV (29% of the mean size) in rev-vdW-DF2, 0.49 (43%) in r²SCAN+rVV10, 0.33 (29%) in optB88-vdW and 0.29 (25%) in RPBE. In rev-vdW-DF2, all of them were too strong. RPBE's error is mostly that of NH₃ and two alkanes, which it binds too weakly or not at all. In rev-vdW-DF2, 7 differences between them of over 0.2 eV (0.61 on average) were 25% off, and 100% had the right sign. So rev-vdW-DF2 missed our pass mark (0.2 eV and 25%, with differences under 50% off and 85% right in sign). Trends between faces are barely tested. No measured case had a halogen, a precursor or a large ligand, or was on Mo or a compound.", "A random 75 early fragments were searched again, about three times as hard and from another seed. In rev-vdW-DF2 that found a state over 0.1 eV lower (3% of a mean formation energy) in 6 of them, by at most 0.8 eV. The larger ones among them had had about 50 to 65 starts on PET-MAD, where later ones have 112."], "first_starts_that_became_something_else_on_PET-MAD": {"CCH2CH2C* + H*": 13, "CH2CHCH2C*": 9, "CHCH2CCH* + H*": 2, "CHCH2CHC* + H*": 2, "others": 3}, "formation_energy_eV": {"reaction": "4 CH4(g) → CHCH2CH2C* + 5.5 H2(g)", "rev-vdW-DF2": 2.75, "r²SCAN+rVV10": 2.99, "optB88-vdW": 2.88, "RPBE": 4.25, "range": "1.50 eV, 47% of their mean size (0.24 eV without RPBE)", "signs": "agree"}, "in_rev-vdW-DF2": {"bonded": "C to 3 Ir; C to 2 Ir", "bonds_to_the_slab_Å": {"C1–Ir(s)": [1.98, 2.03, 2.07], "C8–Ir(s)": [2.08, 2.13]}, "own_bonds_Å": {"C1–C2": 1.49, "C2–H3": 1.1, "C2–H4": 1.1, "C2–C5": 1.54, "C5–H6": 1.1, "C5–H7": 1.1, "C5–C8": 1.54, "C8–H9": 1.11}, "bader_charge_e": -0.38, "bader_charges_e": {"C1": -0.36, "C2": 0.06, "H3": 0.03, "H4": 0.03, "C5": 0.05, "H6": 0.03, "H7": 0.01, "C8": -0.25, "H9": 0.02}, "work_function_eV": {"clean": 5.75, "with_it": 4.97}, "d_band_centre_of_the_bonded_atoms_when_clean_eV": -2.13, "largest_move_of_a_slab_atom_Å": 0.21, "wavenumbers_cm-1": "127 180 198 320 394 418 476 534 640 754 808 894 953 989 1088 1117 1146 1218 1232 1276 1402 1416 2780 2925 2941 2969 2985", "poses_and_their_eV_above_it_on_the_structures_mesh": [["C to 3 Ir; C to 2 Ir", 0.0], ["C to 3 Ir (×2); H to 1 Ir", 0.02], ["C to 3 Ir; C to 2 Ir", 0.09], ["C to 3 Ir; C to 1 Ir", 0.31]], "structure_Å": "C1 0.00 0.00 1.30; C2 -0.22 0.14 2.77; H3 -0.38 -0.84 3.25; H4 0.67 0.60 3.22; C5 -1.44 1.08 2.92; H6 -2.37 0.48 2.94; H7 -1.39 1.64 3.87; C8 -1.50 2.06 1.74; H9 -1.54 3.10 2.11; Ir(s) -1.42 -0.71 0.04; Ir(s) 1.40 -0.69 0.09; Ir(s) -0.05 1.75 0.21; Ir(s) -2.78 1.74 0.13"}, "run_times": ["a search for a fragment's poses with the learned potential PET-MAD (105 atoms): 755 s on 16 vCPUs (AMD EPYC).", "relaxations with a learned potential, and not DFT (105 atoms): 22 s on one shared H100.", "rev-vdW-DF2 relaxation of a slab, 6 runs (96 to 105 atoms): 58 to 263 s each on 16 vCPUs (AMD EPYC).", "rev-vdW-DF2 single point on a slab, with a search for lower electronic states, 4 runs (96 to 105 atoms): 30 to 680 s each on 16 vCPUs (AMD EPYC).", "r²SCAN+rVV10 single point on a slab, with a search for lower electronic states, 2 runs (96 to 105 atoms): 206 to 372 s each on 16 vCPUs (AMD EPYC).", "optB88-vdW single point on a slab, with a search for lower electronic states, 2 runs (96 to 105 atoms): 52 to 105 s each on 16 vCPUs (AMD EPYC).", "RPBE single point on a slab, with a search for lower electronic states, 2 runs (96 to 105 atoms): 39 to 63 s each on 16 vCPUs (AMD EPYC).", "rev-vdW-DF2 force constants of an adsorbate by finite differences in the DFT code, 2 runs (105 atoms): 742 to 1,022 s each on 16 vCPUs (AMD EPYC)."]}